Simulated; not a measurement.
{"material": "A free film of monoclinic (P2₁/c) HfO2 with (010) faces, 6 layers of cations thick, in a 2×1 cell, at its crystal's own lattice, bare", "series": ["A free film of monoclinic (P2₁/c) HfO2 with (010) faces, 6 layers of cations thick, at its crystal's own lattice, bare. What changes is the cell, in which a larger one allows more reconstructions.", "A free film of a compound in the phase monoclinic (P2₁/c) with (010) faces, 6 layers of cations thick, in a 2×1 cell, at its crystal's own lattice, bare. What changes is the compound."], "method": "Plane-wave PAW DFT in VASP 6.6.1, with static nuclei and a 600 eV cutoff, on a neutral periodic film of Hf24O48 with 14 Å of vacuum and a dipole correction. It was cut from the crystal's r²SCAN+rVV10 structure (indexed on a cell of 5.087, 5.183 and 5.249 Å at 90.0°, 99.3° and 90.0°), with a face of 10.174 × 5.249 Å at 80.7°. Energies are on a 1×2 k-mesh that is shifted off Γ. Levels are on a 1×2 one with Γ, which can miss a band's edge, and so are HSE06's energies, as differences from r²SCAN+rVV10's. One-shot HSE06 is HSE06's energy and levels on r²SCAN+rVV10's orbitals, without self-consistency. There is no vibrational energy, substrate or electrode. The learned potential PET-MAD, with an electrostatic term of ours, relaxed 371 arrangements of a face on 1 cut between the layers of cations, with the inside held, and then 31 whole films. With its steps, r²SCAN+rVV10 relaxed 1 structure. No larger cell was searched, and no other phase unless the film fell into it. Every atom was free, with no symmetry. The other functionals' values are single points on that structure and on its crystal's. By our own marks, a film keeps its phase if at most a twentieth of its middle layers' bonds break, as few are new, and as vectors they lie within 0.42 Å of the crystal's on average. A bond that moves by over 1.2 Å counts as broken.", "known_errors": ["r²SCAN+rVV10's bare surface energies, as means over Wulff shapes, against 17 measured on oxides, nearly all by calorimetry on powders: 28% off on average (our mark is 25%), and 7 are too large in size; the changes between them are 79% off (mark 50%), and 37 of 49 go the right way. This missed our marks. The measurements disagree too: monoclinic ZrO2 has 3.45 J/m² by its heat of solution (Radha et al., 2009), and 1.93 by that of adsorbing water (Drazin and Castro, 2015).", "r²SCAN+rVV10's shifts of the outer atoms, against 18 from diffraction on TiO2, Al2O3, MgO and ZnO: 64% off on average (our mark is 40%), and 12 are too large in size; 16 of 18 have the right sign. This missed our marks.", "The crystals' ionisation energies in HSE06, one-shot or self-consistent, against 9 from photoemission on oxides and GaN: 7% off on average (our mark is 10%), and 3 are too large in size; the changes between them are 71% off (mark 50%), and 24 of 27 go the right way. This missed our marks.", "A search with twice the effort, from another seed, found a lower form, by over 0.02 J/m², in 0 of 40 bare films that keep their phase. The largest gain was 0.00 J/m², or 0% of their mean surface energy.", "The records give the forms so found, but a film with no such start may have missed as much.", "In PBEsol, Quantum ESPRESSO's energies for each area differ from VASP's by 1.1% on average, in 82 of our bare films.", "On average over the 348 of our bare HfO2 films that had both, one-shot HSE06 differs from self-consistent HSE06 by 0.3% in the energy for each area, +0.05 eV (+0.6%) in the ionisation energy and +0.13 eV (+2.5%) in the gap.", "Another code, our DFT code, with its own PAW files, puts the polar, antipolar and tetragonal crystals' r²SCAN+rVV10 energies over the monoclinic's within 2.1 meV per cation of VASP's, and within 3.5%."], "thickness_at_the_crystal's_density_nm": 1.55, "r²SCAN+rVV10_phase": "Of the 84 bonds that its middle has as cut, it has broken 4, and it has made 0 new. As vectors they lie 0.29 Å from the crystal's. The coordination there is 6.6. So it keeps its phase.", "energies": {"about": "The film's energy over that of its crystal, for the area of its two faces, so it's their mean.", "surface_energy_J_per_m2": {"r²SCAN+rVV10": 1.795, "r²SCAN": 1.563, "PBEsol": 1.478, "LDA": 1.732, "one-shot HSE06": 1.428, "HSE06": 1.426, "spread_as_percent_of_the_main_value": 21}, "the_compound's_usual_phase": "monoclinic (P2₁/c)", "the_film's_energy_over_that_phase's_crystal_meV_per_cation": {"r²SCAN+rVV10": 492.0, "r²SCAN": 428.4, "PBEsol": 405.1, "LDA": 474.9, "one-shot HSE06": 391.3, "HSE06": 390.9}}, "r²SCAN+rVV10_stress": {"about": "The film's stress beyond its crystal's, as the mean of its two faces. It's positive where a face would shrink, and x is along the cell's first axis.", "surface_stress_N_per_m": {"xx": 0.9, "yy": 5.22, "xy": 0.34}}, "levels_eV": {"the_top's_vacuum_over_the_bottom's": {"r²SCAN+rVV10": 0.0, "r²SCAN": 0.0, "PBEsol": 0.0, "LDA": 0.0, "HSE06": 0.0}, "about_the_edges": "Against the vacuum beside each face. The film's own edges are its last filled and first empty levels, wherever in the film they lie. The crystal's edges are those of the bulk, placed by the mean potential at the middle layers' cations, so they leave out surface states and confinement.", "the_film's_own_edges": {"r²SCAN+rVV10": {"top": {"ionisation_energy": 8.35, "electron_affinity": 3.96}, "bottom": {"ionisation_energy": 8.35, "electron_affinity": 3.96}, "gap": 4.39}, "one-shot HSE06": {"top": {"ionisation_energy": 9.11, "electron_affinity": 3.48}, "bottom": {"ionisation_energy": 9.11, "electron_affinity": 3.48}, "gap": 5.64}, "HSE06": {"top": {"ionisation_energy": 9.12, "electron_affinity": 3.59}, "bottom": {"ionisation_energy": 9.12, "electron_affinity": 3.59}, "gap": 5.54}}, "the_crystal's_edges": {"r²SCAN+rVV10": {"top": {"ionisation_energy": 8.27, "electron_affinity": 3.72}, "bottom": {"ionisation_energy": 8.27, "electron_affinity": 3.72}, "gap": 4.55}, "one-shot HSE06": {"top": {"ionisation_energy": 9.0, "electron_affinity": 3.25}, "bottom": {"ionisation_energy": 9.0, "electron_affinity": 3.25}, "gap": 5.75}, "HSE06": {"top": {"ionisation_energy": 9.02, "electron_affinity": 3.37}, "bottom": {"ionisation_energy": 9.02, "electron_affinity": 3.37}, "gap": 5.65}}}, "r²SCAN+rVV10_structure": {"about": "Coordinations are Hoppe's effective ones, with their weighted bond lengths. An anion's charge is Bader's, with its hydrogens'. A face's anions are those down to 1.2 Å under its outer layer of cations.", "space_group_within_0.05_A": "Pc", "its_cut_leaves_two_like_faces": true, "the_crystal": {"coordination": 6.8, "bond_A": 2.125, "bader_charge_e": 2.65, "anions": ["8 O on 3 cations at 2.08 Å, -1.30 e", "8 O on 4 cations at 2.19 Å, -1.35 e"]}, "layers_of_cations_from_the_top": {"coordination": [5.3, 6.5, 6.6, 6.6, 6.5, 5.3], "bond_A": [2.078, 2.128, 2.118, 2.118, 2.128, 2.078], "bader_charge_e": [2.61, 2.64, 2.65, 2.65, 2.64, 2.61]}, "spacings_between_them_A": [2.38, 2.642, 2.571, 2.642, 2.38], "their_changes_from_the_crystal's_percent": [-8.2, 2.0, -0.8, 2.0, -8.2], "each_face's_anions_and_any_foreign_ones_inside": {"top": ["4 O on 2 cations at 1.98 Å, -1.24 e", "4 O on 4 cations at 2.22 Å, -1.37 e"], "bottom": ["4 O on 2 cations at 1.98 Å, -1.24 e", "4 O on 4 cations at 2.22 Å, -1.37 e"]}, "cell_A": [[10.174, 0.0, 0.0], [0.849, 5.18, 0.0], [0.0, 0.0, 28.7]], "fractional_positions": {"O": "0.2487 0.4954 0.7565; 0.7487 0.4954 0.7565; 0.9998 0.9910 0.7564; 0.4998 0.9910 0.7564; 0.4998 0.4958 0.6928; 0.9998 0.4958 0.6928; 0.7492 0.9918 0.6915; 0.2492 0.9918 0.6915; 0.2550 0.4874 0.6661; 0.7550 0.4874 0.6661; 0.4968 0.0105 0.6649; 0.9968 0.0105 0.6649; 0.5506 0.6079 0.6052; 0.0506 0.6079 0.6052; 0.7688 0.0232 0.5973; 0.2688 0.0232 0.5973; 0.3063 0.5414 0.5795; 0.8063 0.5414 0.5795; 0.5300 0.1415 0.5777; 0.0300 0.1415 0.5777; 0.4664 0.8468 0.5156; 0.9664 0.8468 0.5156; 0.2210 0.0303 0.5028; 0.7210 0.0303 0.5028; 0.2210 0.5303 0.4972; 0.7210 0.5303 0.4972; 0.4664 0.3468 0.4844; 0.9664 0.3468 0.4844; 0.0300 0.6415 0.4223; 0.5300 0.6415 0.4223; 0.3062 0.0415 0.4205; 0.8062 0.0415 0.4205; 0.2688 0.5233 0.4027; 0.7688 0.5233 0.4027; 0.0505 0.1080 0.3948; 0.5505 0.1080 0.3948; 0.4967 0.5107 0.3351; 0.9967 0.5107 0.3351; 0.2550 0.9876 0.3339; 0.7550 0.9876 0.3339; 0.2491 0.4920 0.3085; 0.7491 0.4920 0.3085; 0.4997 0.9959 0.3072; 0.9997 0.9959 0.3072; 0.9997 0.4912 0.2436; 0.4997 0.4912 0.2436; 0.2486 0.9955 0.2435; 0.7486 0.9955 0.2435", "Hf": "0.3741 0.2422 0.7199; 0.8741 0.2422 0.7199; 0.6251 0.7447 0.7197; 0.1251 0.7447 0.7197; 0.3745 0.7345 0.6371; 0.8745 0.7345 0.6371; 0.6210 0.2532 0.6366; 0.1210 0.2533 0.6366; 0.6414 0.7970 0.5523; 0.1414 0.7970 0.5523; 0.3633 0.2260 0.5373; 0.8633 0.2260 0.5373; 0.3633 0.7261 0.4627; 0.8633 0.7261 0.4627; 0.6414 0.2970 0.4477; 0.1414 0.2970 0.4477; 0.1209 0.7533 0.3634; 0.6209 0.7533 0.3634; 0.3745 0.2346 0.3629; 0.8745 0.2346 0.3629; 0.1251 0.2449 0.2803; 0.6251 0.2449 0.2803; 0.3741 0.7423 0.2801; 0.8741 0.7423 0.2801"}}, "run_times": ["a crystal's r²SCAN+rVV10 relaxation in VASP, with steps from PET-MAD, 3 runs (12 to 24 atoms): 415 to 482 s each on 16 vCPUs (AMD EPYC).", "a search of the faces with the learned potential PET-MAD, 4 runs (36 to 72 atoms): 112 to 363 s each on 16 vCPUs (AMD EPYC, Intel Xeon).", "a film's r²SCAN+rVV10 relaxation in VASP, with steps from PET-MAD, 2 runs (36 to 72 atoms): 463 to 1,043 s each on 16 vCPUs (AMD EPYC).", "relaxations with the learned potential PET-MAD, 2 runs (36 atoms): 22 to 27 s each on 8 vCPUs (AMD EPYC, Intel Xeon).", "a film's single points in VASP, in r²SCAN+rVV10, r²SCAN, PBEsol and the LDA, with Bader's charges by critic2 (72 atoms): 1,452 s on 16 vCPUs (AMD EPYC).", "a film's one-shot HSE06 single point in VASP, after one in r²SCAN+rVV10 (72 atoms): 1,894 s on 16 vCPUs (Intel Xeon).", "a film's HSE06 single point in VASP, after one in r²SCAN+rVV10 (72 atoms): 3,493 s on 32 vCPUs (Intel Xeon).", "a crystal's single points in VASP, in r²SCAN+rVV10, r²SCAN, PBEsol and the LDA, with Bader's charges by critic2 (24 atoms): 296 s on 8 vCPUs (AMD EPYC).", "a crystal's one-shot HSE06 single point in VASP, after one in r²SCAN+rVV10 (24 atoms): 86 s on 16 vCPUs (Intel Xeon).", "a crystal's HSE06 single point in VASP, after one in r²SCAN+rVV10, 2 runs (12 to 24 atoms): 583 to 1,025 s each on 32 vCPUs (AMD EPYC).", "a crystal's single points in VASP, in r²SCAN+rVV10, r²SCAN, PBEsol and the LDA, with Bader's charges by critic2 (12 atoms): 176 s on 16 vCPUs (AMD EPYC).", "a crystal's one-shot HSE06 single point in VASP, after one in r²SCAN+rVV10 (12 atoms): 135 s on 8 vCPUs (AMD EPYC).", "a crystal's r²SCAN+rVV10 relaxation in VASP, with steps from PET-MAD, 6 runs (12 atoms): 264 to 519 s each on 8 vCPUs (AMD EPYC)."]}